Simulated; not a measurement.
{"formula": "BaBiO2(NO3)", "space_group": "Cm", "property": "electric field gradients and quadrupole couplings", "method": {"name": "r²SCAN", "program": "dft", "known_error": "In our tests on 74 crystals, 83 quadrupole couplings of various elements lay typically 10% from the measured ones, and within 25% four times in five, though small ones can be far off."}, "notes": ["The gradients are for atoms at rest. Vzz is the tensor's principal value of largest size. A coupling is the size of eQVzz/h, for the isotope's tabulated quadrupole moment Q (Stone, IAEA, INDC(NDS)-0833, 2021, and for Bi arXiv:2503.19488). A site's number counts its element's sites in the structure's order. The gradients are calculated with harder PAW data than usual, which can change the gradients at elements other than Bi by about a tenth.", "Spin–orbit coupling is left out, which can move the gradients at and beside Bi. In our tests it moved some heavy elements' by next to nothing, and Bi's in Bi₂Se₃ by over half."], "caution": "Some of these results are doubtful; see the notes after them.", "values": {"sites": {"Ba": {"Vzz_1e21_V_per_m2": 4.11, "asymmetry": 0.95, "isotope": "137Ba", "quadrupole_coupling_size_MHz": 23.5, "highest_NQR_line_MHz": 13.4}, "Bi": {"Vzz_1e21_V_per_m2": -40.0, "asymmetry": 0.4, "Vzz_axis": "at 59° to its shortest bond (to O)", "isotope": "209Bi", "quadrupole_coupling_size_MHz": 408, "highest_NQR_line_MHz": 67.1}, "N1": {"Vzz_1e21_V_per_m2": 0.23, "asymmetry": 0.99, "isotope": "14N", "quadrupole_coupling_size_MHz": 0.111, "highest_NQR_line_MHz": 0.111}, "N2": {"Vzz_1e21_V_per_m2": -0.175, "asymmetry": 0.51, "isotope": "14N", "quadrupole_coupling_size_MHz": 0.086, "highest_NQR_line_MHz": 0.076}, "O1": {"Vzz_1e21_V_per_m2": 21.6, "asymmetry": 0.77, "isotope": "17O", "quadrupole_coupling_size_MHz": 13.4, "highest_NQR_line_MHz": 3.68}, "O2": {"Vzz_1e21_V_per_m2": 21.2, "asymmetry": 0.84, "isotope": "17O", "quadrupole_coupling_size_MHz": 13.1, "highest_NQR_line_MHz": 3.56}, "O3": {"Vzz_1e21_V_per_m2": 21.0, "asymmetry": 0.9, "isotope": "17O", "quadrupole_coupling_size_MHz": 13.0, "highest_NQR_line_MHz": 3.49}, "O4": {"Vzz_1e21_V_per_m2": 6.07, "asymmetry": 0.79, "isotope": "17O", "quadrupole_coupling_size_MHz": 3.75, "highest_NQR_line_MHz": 1.03}, "O5": {"Vzz_1e21_V_per_m2": 6.11, "asymmetry": 0.81, "isotope": "17O", "quadrupole_coupling_size_MHz": 3.78, "highest_NQR_line_MHz": 1.03}, "O6": {"Vzz_1e21_V_per_m2": 21.2, "asymmetry": 0.87, "isotope": "17O", "quadrupole_coupling_size_MHz": 13.1, "highest_NQR_line_MHz": 3.55}}}, "structure": {"cell": {"a": 5.741, "b": 15.435, "c": 6.007, "beta": 89.42}, "sites": [["Ba", "4b", 0, 0.1521, 0], ["Bi", "4b", 0.0066, 0.3138, 0.4985], ["N", "2a", 0.0237, 0, 0.5332], ["N", "2a", 0.5406, 0, 0.0296], ["O", "2a", -0.0719, 0, 0.7236], ["O", "2a", 0.7212, 0, 0.1454], ["O", "4b", 0.071, 0.0705, 0.4418], ["O", "4b", 0.2577, 0.2503, 0.7216], ["O", "4b", 0.2558, 0.2486, 0.2758], ["O", "4b", 0.4527, 0.0707, -0.0281]], "relaxed_in": "r²SCAN", "starting_structure": "a calculated one from the Materials Project"}, "ground_state": {"method": "r²SCAN", "program": "dft", "energy_above_hull_meV_per_atom": 0, "magnetic_order": "none"}, "notes_on_the_results": {"notes": ["By Löwdin's projections, Bi's p orbital along the axis of Vzz holds 0.76 electrons, and the two across it 0.52 each on average. These counts move charge from anions to cations, so they compare only between sites with like neighbours, and to about 0.03 electron. In our tests such counts followed large changes of a gradient, but not always those of about 10%.", "Where the asymmetry is near 1, Vzz's sign and axis say little.", "The remaining notes are on the crystal's structure and ground state.", "The crystal's relaxation moved far from the starting structure.", "Without spin–orbit coupling, a wide gap in r²SCAN of an oxide of Bi is typically within about 10% of the measured edge of absorption."]}, "run_times": {"this_property": ["r²SCAN single point with electric field gradients (16 atoms, 160 k-points, 800 eV cutoff): 44 s on 16 vCPUs (AMD EPYC).", "r²SCAN single point (16 atoms, 160 k-points): 21 s on 16 vCPUs (AMD EPYC).", "Together these used 17 vCPU-minutes."]}}